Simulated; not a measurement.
{"material": "Au(111) on GaPO₄(01−12) (berlinite structure)", "family": "metal films on oxides and halides", "design": {"metal": "Au(111)", "substrate": "GaPO4(01-12)"}, "interface": "Au(111) on GaPO₄(01−12) (berlinite structure)", "metal_structure": "fcc", "model": "A clean film on a clean face, at 0 K. It is strained to a common cell with at least six of its atoms to a layer, and never to a smaller one or a multiple of that, even where the two lattices match, so it usually meets the face at many different sites. The work of adhesion is the work to part them, or twice the metal's surface energy if that is less. The contact angle follows from it by the Young–Dupré equation.", "method": "r²SCAN+rVV10 with PAW at 450 eV, in the DFT code. The learned potential PET-MAD searched for the face's reconstruction and the film's placing, and DFT relaxed the lowest that it found, with the ceramic's lower half held and the film's outer layers rigid. There is no dipole correction. Each material's crystal and surface energy, and an insulator's band edges, were calculated once beforehand, and aren't among this design's timed runs.", "check_against_measurements": {"summary": "The work of adhesion was compared with published wetting, mostly read at second hand (Harding 1970, Ogino 1973, Li 1992, Gladkikh 2015, and others). Nearly all is of liquid drops, whose works were divided by 0.78, the median ratio of the liquids' measured tensions to the calculated surface energies. On 46 pairs, changes were 0.73 J/m² off, against 0.84 for predicting none, but changes of substrate alone were no better than predicting none, and Fe, Co and Ni on silica came out about 1 J/m² too low. So the least change is supported only for a change of metal. A single contact angle, fitted to all pairs, does better, at 0.60. Pairs that reacted in the laboratory were left out, though some are allowed here, such as Ti on MgO. The angle was not scored, and the height and the barrier are unchecked. Three pairs that were found later, on Y₂O₃ and BaTiO₃, were missed by 0.4 to 0.6 J/m², and leave those figures nearly as they are. Only 16 of the listed crystals were compared, so the rest are unchecked, as are films of Sb, Bi and compounds.", "properties": {"work of adhesion": {"bar": "missed, with an error in a change of 0.73 J/m² where at most 0.45 was allowed, and 73% of signs right where 80% were needed", "least_change_taken_as_resolved": "0.8 J/m²"}}, "failed": {"a work of adhesion's change between two substrates": "an error in a change of 0.68 J/m², against a bar of 0.45 and 0.60 for predicting no change"}}, "known_limit": "The work to part is the strained film's, while the metal's surface energy is the unstrained one. The contact angle, the cap on the work of adhesion and any interface energy therefore mix the two, and may be biased where the strain changes the film's area by over 5%, as it does in this cell. The size of that bias wasn't calculated.", "work_of_adhesion_J_per_m2": 0.36, "work_to_part_J_per_m2": 0.36, "work_to_part_before_sides_relax_J_per_m2": 0.38, "work_to_part_by_PET_MAD_J_per_m2": 0.05, "given_back_as_sides_relax_J_per_m2": {"film": 0.0, "ceramic": 0.02}, "contact_angle_degrees": 135, "metal_surface_energy_J_per_m2": 1.22, "ceramic_surface_energy_mean_of_both_faces_J_per_m2": 1.03, "first_layer_above_highest_ceramic_atom_angstrom": 2.54, "first_layer_to_nearest_ceramic_atom": {"Au–O": {"least_angstrom": 2.66, "mean_angstrom": 3.32, "film_atoms": 10, "film_atoms_near_the_least": 2, "near_means_within_angstrom": 0.35}, "Au–Ga": {"least_angstrom": 3.74, "mean_angstrom": 4.23, "film_atoms": 10, "film_atoms_near_the_least": 2, "near_means_within_angstrom": 0.35}, "Au–P": {"least_angstrom": 3.86, "mean_angstrom": 4.23, "film_atoms": 10, "film_atoms_near_the_least": 6, "near_means_within_angstrom": 0.35}}, "in_the_top_angstrom_of_a_cell_of_the_bare_face": "5 O", "area_angstrom2": 67.1, "film_principal_strains": [-0.0352, -0.0441], "angle_as_laid_between_film_shortest_in_plane_bond_and_face_shortest_repeat_degrees": 29.8, "k_mesh": [5, 2, 1], "electron_barrier_with_HSE06_edges_eV": 2.37, "ceramic_HSE06_gap_on_its_mesh_eV": 6.73, "barrier_range_over_the_middle_atoms_eV": 0.75, "barrier_definition": "The bulk's HSE06 conduction edge, lined up on the electrostatic potential at the slab's middle atoms, less the slab's r²SCAN+rVV10 Fermi level. The range is the span of those atoms' line-ups. That span is between single sites of a thin, relaxed slab, and isn't the mean's error. In 173 test designs the innermost atoms alone moved the mean by at most about 0.25 eV.", "bulk_HSE06_and_r2SCAN_edges_seconds_on_16_CPUs": 39, "crystals": ["GaPO₄ is indexed in P3121, with a = 4.845 Å, c = 11.027 Å, as DFT relaxed it. It started from the Crystallography Open Database's entry 1518035, which PET-MAD relaxed first."], "structure_relaxed_by_PET_MAD": {"cell_angstrom": [[4.845, 0.0, 0.0], [0.0, 13.857, 0.0], [0.0, 0.0, 30.221]], "elements": ["O", "O", "O", "O", "Ga", "P", "O", "O", "Ga", "P", "O", "O", "P", "Ga", "O", "O", "O", "O", "O", "O", "O", "O", "Ga", "P", "O", "O", "Ga", "P", "O", "O", "P", "Ga", "O", "O", "O", "O", "O", "O", "O", "O", "Ga", "P", "O", "O", "Ga", "P", "O", "O", "P", "Ga", "O", "O", "O", "O", "Au", "Au", "Au", "Au", "Au", "Au", "Au", "Au", "Au", "Au", "Au", "Au", "Au", "Au", "Au", "Au", "Au", "Au", "Au", "Au", "Au", "Au", "Au", "Au", "Au", "Au", "Au", "Au", "Au", "Au", "Au", "Au", "Au", "Au", "Au", "Au", "Au", "Au", "Au", "Au"], "positions_angstrom": [[3.423, 12.635, 5.5], [2.491, 5.379, 5.709], [3.351, 7.735, 6.13], [0.711, 1.066, 6.092], [3.597, 4.092, 6.609], [2.58, 11.627, 6.325], [2.189, 10.275, 5.687], [2.703, 2.506, 6.592], [4.74, 13.369, 6.599], [2.809, 6.449, 6.788], [3.576, 11.097, 7.419], [0.46, 3.511, 6.568], [1.225, 2.236, 6.932], [3.256, 9.304, 7.031], [1.346, 12.3, 6.93], [3.885, 5.675, 7.597], [1.622, 6.862, 7.692], [3.688, 13.845, 8.04], [1.105, 1.915, 8.437], [3.729, 8.66, 8.71], [0.649, 10.251, 9.437], [3.189, 3.619, 9.442], [1.326, 6.473, 9.5], [3.752, 13.405, 9.506], [3.016, 12.082, 9.761], [0.376, 4.962, 9.894], [2.193, 2.157, 9.899], [4.608, 9.086, 9.899], [0.376, 13.209, 9.904], [2.999, 6.072, 10.148], [3.768, 4.772, 10.314], [1.325, 11.699, 10.346], [3.172, 0.686, 10.387], [0.697, 7.951, 10.297], [3.724, 9.408, 11.122], [1.107, 2.37, 11.374], [3.725, 4.36, 11.825], [1.59, 11.334, 12.15], [3.907, 12.383, 12.251], [1.117, 6.176, 12.079], [3.758, 8.849, 12.875], [1.304, 2.016, 12.858], [0.52, 0.776, 13.287], [2.836, 7.366, 13.503], [0.253, 4.783, 12.979], [2.785, 11.661, 13.058], [2.786, 1.734, 13.152], [0.626, 8.402, 13.325], [1.337, 7.046, 13.346], [3.669, 0.142, 13.168], [0.881, 3.244, 13.693], [3.25, 10.368, 13.751], [2.522, 12.768, 14.128], [0.727, 6.053, 14.388], [8.212, 1.822, 17.14], [5.788, 0.435, 17.145], [8.213, 4.59, 17.178], [5.791, 3.203, 17.139], [8.212, 7.367, 17.187], [5.792, 5.976, 17.212], [8.214, 10.136, 17.144], [5.79, 8.756, 17.172], [8.214, 12.908, 17.157], [5.79, 11.523, 17.157], [4.982, 1.823, 19.776], [7.404, 0.438, 19.772], [4.982, 4.59, 19.778], [7.404, 3.204, 19.78], [4.981, 7.368, 19.785], [7.404, 5.979, 19.787], [4.981, 10.14, 19.78], [7.404, 8.756, 19.787], [4.982, 12.911, 19.776], [7.404, 11.525, 19.769], [6.598, 1.824, 22.354], [4.176, 0.438, 22.354], [6.598, 4.595, 22.354], [4.176, 3.209, 22.354], [6.598, 7.366, 22.354], [4.176, 5.981, 22.354], [6.598, 10.138, 22.354], [4.176, 8.752, 22.354], [6.598, 12.909, 22.354], [4.176, 11.524, 22.354], [8.213, 1.824, 24.721], [5.791, 0.438, 24.721], [8.213, 4.595, 24.721], [5.791, 3.209, 24.721], [8.213, 7.366, 24.721], [5.791, 5.981, 24.721], [8.213, 10.138, 24.721], [5.791, 8.752, 24.721], [8.213, 12.909, 24.721], [5.791, 11.524, 24.721]]}, "structure_relaxed_by_DFT": {"cell_angstrom": [[4.845, 0.0, 0.0], [0.0, 13.857, 0.0], [0.0, 0.0, 30.221]], "elements": ["O", "O", "O", "O", "Ga", "P", "O", "O", "Ga", "P", "O", "O", "P", "Ga", "O", "O", "O", "O", "O", "O", "O", "O", "Ga", "P", "O", "O", "Ga", "P", "O", "O", "P", "Ga", "O", "O", "O", "O", "O", "O", "O", "O", "Ga", "P", "O", "O", "Ga", "P", "O", "O", "P", "Ga", "O", "O", "O", "O", "Au", "Au", "Au", "Au", "Au", "Au", "Au", "Au", "Au", "Au", "Au", "Au", "Au", "Au", "Au", "Au", "Au", "Au", "Au", "Au", "Au", "Au", "Au", "Au", "Au", "Au", "Au", "Au", "Au", "Au", "Au", "Au", "Au", "Au", "Au", "Au", "Au", "Au", "Au", "Au"], "positions_angstrom": [[3.423, 12.635, 5.5], [2.491, 5.379, 5.709], [3.351, 7.735, 6.13], [0.711, 1.066, 6.092], [3.597, 4.092, 6.609], [2.58, 11.627, 6.325], [2.189, 10.275, 5.687], [2.703, 2.506, 6.592], [4.74, 13.369, 6.599], [2.809, 6.449, 6.788], [3.576, 11.097, 7.419], [0.46, 3.511, 6.568], [1.225, 2.236, 6.932], [3.256, 9.304, 7.031], [1.346, 12.3, 6.93], [3.885, 5.675, 7.597], [1.622, 6.862, 7.692], [3.688, 13.845, 8.04], [1.105, 1.915, 8.437], [3.729, 8.66, 8.71], [0.649, 10.251, 9.437], [3.189, 3.619, 9.442], [1.326, 6.473, 9.5], [3.752, 13.405, 9.506], [3.016, 12.082, 9.761], [0.376, 4.962, 9.894], [2.193, 2.157, 9.899], [4.608, 9.086, 9.899], [0.376, 13.209, 9.904], [3.003, 6.076, 10.133], [3.766, 4.773, 10.315], [1.323, 11.705, 10.351], [3.168, 0.689, 10.366], [0.705, 7.954, 10.285], [3.722, 9.403, 11.115], [1.105, 2.354, 11.366], [3.716, 4.367, 11.82], [1.588, 11.336, 12.14], [3.887, 12.447, 12.299], [1.129, 6.171, 12.049], [3.767, 8.869, 12.886], [1.308, 2.023, 12.858], [0.514, 0.801, 13.308], [2.849, 7.368, 13.463], [0.238, 4.801, 12.982], [2.77, 11.682, 13.063], [2.788, 1.735, 13.142], [0.649, 8.421, 13.264], [1.349, 7.059, 13.303], [3.666, 0.154, 13.347], [0.902, 3.271, 13.665], [3.255, 10.388, 13.739], [2.45, 12.75, 14.151], [0.728, 6.086, 14.351], [8.261, 1.82, 16.773], [5.836, 0.442, 16.841], [8.26, 4.582, 16.91], [5.839, 3.198, 16.866], [8.26, 7.373, 16.914], [5.841, 5.98, 16.994], [8.262, 10.137, 16.88], [5.84, 8.762, 16.873], [8.267, 12.918, 16.911], [5.836, 11.525, 16.905], [4.989, 1.822, 19.418], [7.414, 0.444, 19.414], [4.997, 4.586, 19.438], [7.416, 3.198, 19.423], [4.997, 7.373, 19.445], [7.424, 5.979, 19.443], [4.994, 10.143, 19.438], [7.416, 8.759, 19.439], [4.998, 12.917, 19.429], [7.42, 11.53, 19.424], [6.565, 1.823, 21.903], [4.143, 0.437, 21.903], [6.565, 4.594, 21.903], [4.143, 3.209, 21.903], [6.565, 7.366, 21.903], [4.143, 5.98, 21.903], [6.565, 10.137, 21.903], [4.143, 8.751, 21.903], [6.565, 12.908, 21.903], [4.143, 11.523, 21.903], [8.18, 1.823, 24.27], [5.758, 0.437, 24.27], [8.18, 4.594, 24.27], [5.758, 3.209, 24.27], [8.18, 7.366, 24.27], [5.758, 5.98, 24.27], [8.18, 10.137, 24.27], [5.758, 8.751, 24.27], [8.18, 12.908, 24.27], [5.758, 11.523, 24.27]]}, "run_times": ["search of a film's placings with PET-MAD (94 atoms): 108 s on 16 vCPUs (Intel Xeon).", "r²SCAN+rVV10 relaxation of a slab, 5 runs (40 to 94 atoms): 41 to 610 s each on 16 vCPUs (AMD EPYC, Intel Xeon).", "r²SCAN+rVV10 levels of a slab (94 atoms): 97 s on 16 vCPUs (AMD EPYC)."]}